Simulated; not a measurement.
{"formula": "CuInTe2", "space_group": "I-42d", "property": "vacancy", "of": {"defect": "Te vacancy", "charge": 0}, "method": {"name": "r²SCAN+rVV10 supercell, relaxed in a fixed cell", "program": "dft", "known_error": "In 25 pure metals the vacancy's energy was 0.3 eV from the measured one on average and up to 1.1 eV off, and five vacancies other than O's in compounds with a gap were 0.2 to 1.1 eV too low; no alloy or metallic compound was checked, and of magnetic compounds only two oxides, whose O vacancies were 0.3 and 0.9 eV too high."}, "notes": ["It is in a supercell of 64 atoms that repeats every 12.4 Å.", "In the compound the chemical potential of Te is at most its element's, and wherever it is lower, the vacancy costs less by as much.", "Only the neutral defect was calculated, though in a crystal with a gap a charged one may cost less.", "The values leave out spin–orbit coupling.", "The remaining notes are on the crystal's structure and ground state.", "The ground state's two gaps alone don't show whether spin–orbit coupling has inverted the bands.", "r²SCAN+rVV10 puts Cu's and Ag's filled d levels too high, so such a compound's gap is typically 0.6 to 1.1 eV too narrow, and can close.", "With spin–orbit coupling a gap in r²SCAN+rVV10 is usually too narrow, unless the bands are inverted, so it needn't be nearer the real one than the gap without."], "structure": {"cell": {"a": 6.197, "c": 12.416}, "sites": [["Cu", "4a", 0, 0, 0], ["In", "4b", 0, 0, 0.5], ["Te", "8d", 0.2157, 0.25, 0.125]], "relaxed_in": "r²SCAN+rVV10", "starting_structure": "a measured one from the Crystallography Open Database"}, "values": {"formation_energy_with_its_atom_put_in_its_element_eV": 2.24, "the_same_with_no_atom_moved_eV": 3.5, "element_as": "trigonal Te (space group P3_121)", "change_of_net_moment_muB": 0.0}, "ground_state": {"method": "r²SCAN+rVV10", "program": "dft", "energy_above_hull_meV_per_atom": 0, "magnetic_order": "none"}, "notes_on_the_results": {"notes": ["Relaxing moves the nearest atoms: 2 Cu by 0.57 Å outwards on average; 2 In by 0.59 Å inwards on average. The only distance that shortens by 0.4 Å or more, to under 3.6 Å, is In–In, from 4.39 to 3.09 Å.", "The crystal's gap in r²SCAN+rVV10 is 0.46 eV, and the vacancy leaves no level deep in it, and no free electrons or holes. Its filled levels lie in the valence band or near it, so any electrons that it frees lie that low, which doesn't rule out a deep donor.", "A learned potential (PET-OMat) gave DFT its first guess. It also pushed the atoms around this vacancy to look for other minima, and the lowest that it reached in that way led DFT to the same energy as another starting structure. From the undistorted crystal, DFT reached the same energy."]}, "run_times": {"this_property": ["The learned potential PET-OMat, relaxations of a supercell with a vacancy (63 atoms, 1 defect position): 29 s on 16 vCPUs (Intel Xeon).", "r²SCAN+rVV10 relaxation in a fixed cell, 4 runs (9 k-points): from 92 s (63 atoms, 5 steps) to 4.1 min (63 atoms, 13 steps) on 16 vCPUs (AMD EPYC), summing to 9.0 min.", "r²SCAN+rVV10 single point, 8 runs (63 atoms): from 47 s (9 k-points) to 2.8 min (9 k-points, spin-polarised) on 16 vCPUs (AMD EPYC), summing to 14 min.", "r²SCAN+rVV10 single point (8 atoms, 72 k-points): 10 s on 4 vCPUs (AMD EPYC).", "Together these used 6.4 vCPU-hours.", "Its runs, timed or not, include those on the perfect crystal, but not any shared ones behind its element's energy."]}}